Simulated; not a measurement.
{"formula": "KMgF3", "space_group": "Pm-3m", "property": "the electronic and static permittivities, Born charges and optical vibrations at Γ", "method": {"name": "the dielectric response, starting from the crystal as relaxed in revPBE", "program": "our DFT code", "run_in": "revPBE", "as_run": ["Our DFT code calculated the response to a field and the vibrations at Γ by perturbation theory in revPBE, for the relaxed crystal."], "by_quantity": ["birefringence: revPBE, of the electrons alone, at long wavelengths; in size", "refractive index: revPBE, of the electrons alone, at long wavelengths"], "in_general": "Perturbation theory gives the electronic permittivity and, except in most magnets, the Born charges. Where it can't take the ground state's functional, another stands in. Harmonic vibrations give the ions' part. Against measurements, r²SCAN's electronic permittivity was typically 5% off (HSE06's 2%), at worst 31% high or 66% low, and the top frequency 3%. Across 120 crystals, r²SCAN's static permittivity was typically 4% off below 20, and 21% above. Our DFT code gives the electrons' response and force constants. A repeat uses VASP. Our own scripts take slopes where runs give only forces or Berry phases, impose symmetry and sum rules, find the modes, and apply Gonze and Lee's formulas."}, "notes": ["Our DFT code calculated the response to a field and the vibrations at Γ by perturbation theory in revPBE, for the relaxed crystal."], "values": {"electronic_permittivity": 2.03, "static_permittivity": 7.8, "refractive_index": 1.424, "birefringence": 0, "lowest_optical_vibration_at_Γ_in_cm⁻¹": 130, "highest_vibration_at_Γ_without_the_longitudinal_shift_in_cm⁻¹": 379, "highest_vibration_at_Γ_with_the_longitudinal_shift_in_cm⁻¹": 488}, "structure": {"cell": {"a": 4.121}, "sites": [["K", "1a", 0, 0, 0], ["Mg", "1b", 0.5, 0.5, 0.5], ["F", "3c", 0, 0.5, 0.5]], "relaxed_in": "revPBE", "starting_structure": "a measured one from the Crystallography Open Database"}, "notes_on_the_results": {"notes": ["Electronic permittivity ε∞, with the ions held: 2.03. Well below the gap and above the vibrations, the mean gives a refractive index of 1.424.", "Born charges in e, as means over directions: K +1.18, Mg +2.04, F −1.07 (principal values −1.32, −0.95 and −0.95).", "Static permittivity, with the ions free and the cell held: 7.79. Of the 5.76 that the ions add to the mean, 3.47 comes from the vibration at 130 cm⁻¹ (kinetic energy 67% K and 29% F), 1.65 from that at 276 cm⁻¹ (55% Mg and 44% F) and 0.65 from that at 379 cm⁻¹ (80% F and 20% Mg). The polar vibrations' mean frequency, weighted by what each adds and taken over inverse squares, is 158 cm⁻¹.", "Optical vibrations at Γ, without the longitudinal shift, in cm⁻¹: 130* (×3), 178 (×3), 276* (×3), 379* (×3). Those marked * are infrared-active. The lowest one's kinetic energy is 67% K and 29% F, and the highest one's 80% F and 20% Mg. With the field that a long polar wave brings, the highest frequency in any direction is 488 cm⁻¹, and that vibration's kinetic energy is 49% Mg and 49% F."]}, "run_times": {"this_calculation": ["Our DFT code, revPBE DFPT Γ-point phonons, permittivity and Born charges with their ground state (5 atoms, 128 k-points): 9 s on 4 vCPUs (AMD EPYC)."]}}